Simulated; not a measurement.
{"material": "amorphous SiO₂/largely crystalline HfO₂ with an oxide layer of 75% Ca and 25% Zr", "family": "dipole layers between amorphous silica and largely crystalline hafnia", "design": {"dopant": "Ca", "codopant": "Zr", "share": 25}, "added_cations_1e14_per_cm2": {"Ca": 5.44, "Zr": 1.81}, "method": "Learned potentials made this structure. NEP89 quenched the two films, and PET-MAD relaxed them, and then, with every mass set to 25 u, melted the middle of the stack at 5000 K, held it at 3200 K for 4.5 ps, cooled it to 1400 K in 9 ps and then to 100 K, and relaxed it. r²SCAN at 500 eV (PAW, Γ point, dipole correction) then relaxed it for up to 12 steps, towards 0.12 eV/Å. Atoms tagged 0 stayed where the potentials put them, and those tagged 2 moved as one body. The undoped stacks' and crystalline oxides' values were calculated beforehand in the DFT code, with the same PAW files. A threshold shift is the vacuum step of a blank, which is the same stack with a layer of HfO₂, less this stack's.", "check_against_measurements": "This method missed its check: for six elements, differences between mean shifts were 0.32 V off, where 0.25 was allowed and predicting no change gives 0.44. That supports a large change's direction, and not its size. The other quantities are unchecked. No measured shift was compared for Ca. No measured shift was compared for Zr.", "limits": "There is no silicon channel, gate metal or fixed charge, and the layer was put at the interface by hand. The potentials have no explicit long-range electrostatics. PET-MAD's energies favour large dipoles more than r²SCAN's do, so it probably exaggerates differences between layers. The slab's free faces can set its gap. The melt's height is fixed by an assumed volume for each oxide, which the added thickness mostly repeats.", "note": "This is one small glass. Its step scatters from glass to glass by 0.6 to 1.2 V, depending on the layer, so only the mean of many is a prediction. A state's shares are as the DFT code divides it among the atoms, and another division would give other shares.", "zero_of_the_shifts": "The blank only adds HfO₂ to HfO₂, which should shift nothing, yet its vacuum step lies 0.26 ± 0.05 V from that of the stack with no layer, for an unknown cause. So the zero of these shifts is unsure by about that much, and those from the blank were mostly more negative than the measured ones.", "threshold_shift_of_all_cells_V": {"mean": -0.646, "standard_error": 0.07, "cells": 127, "mean_from_the_stack_with_no_layer": -0.382}, "r2SCAN": {"vacuum_step_hafnia_less_silica_eV": -0.765, "slab_gap_eV": 4.233, "highest_filled_state_shares": {"O": 0.95, "Si": 0.0, "Hf": 0.05, "Zr": 0.0, "Ca": 0.0}, "lowest_empty_state_shares": {"O": 0.43, "Si": 0.03, "Hf": 0.02, "Zr": 0.46, "Ca": 0.06}, "threshold_shift_V": -0.875, "largest_force_left_eV_per_angstrom": 0.082, "dopants": {"Ca": {"effective_coordination_number": 5.25, "oxygen_bond_angstrom": 2.358, "share_of_its_oxygens_on_Si": 0.26, "share_of_its_oxygens_on_Hf": 0.74}, "Zr": {"effective_coordination_number": 4.36, "oxygen_bond_angstrom": 2.017, "share_of_its_oxygens_on_Si": 0.5, "share_of_its_oxygens_on_Hf": 0.25}}, "Si_O_Si_bridges": 44, "oxygens_on_one_Si": 8, "O_O_bonds": 0}, "HSE06_on_that_structure": {"vacuum_step_hafnia_less_silica_eV": -0.827, "slab_gap_eV": 5.291}, "structure_from_the_learned_potentials": {"cell_angstrom": [10.5, 10.5, 29.0], "elements": "O O Si O Si O Si O O O O Si O Si O O Si O O O O O O Si O O O O Si O O O Si Si Si O O Si O O Si O Si O O Si Si O O Si O Si Si O Si Si O O O O O O O O O O O Si O O Si Si O O Hf Hf O O O Hf Hf O O O O Hf Hf O Hf O Hf Hf O O O O O O O Hf Hf O O O O O O O O O Hf Hf O O O Hf Hf O O Hf O Hf O O O O Hf O Hf Hf O Hf Hf O O O O O Hf O Hf O O O Zr Ca Ca O Ca Zr O O O O Ca O O Ca O O O Ca", "tags": "000011001110110101010000001100001000010110110011101011110100011001001010111221221112122122212111212211112111122112121222212221112221122212121221111111111111111111", "positions_angstrom": [[2.664, 7.051, 7.577], [5.564, 3.476, 8.049], [6.219, 0.589, 7.079], [2.446, 10.055, 8.989], [5.786, 2.844, 11.39], [6.674, 9.775, 10.209], [6.163, 3.412, 6.548], [1.375, 8.033, 5.545], [8.646, 9.378, 11.778], [6.741, 6.416, 10.082], [0.13, 7.162, 12.465], [8.824, 4.387, 7.366], [5.043, 5.879, 12.168], [6.87, 10.0, 14.588], [7.292, 1.156, 8.191], [0.85, 5.406, 10.688], [5.41, 6.345, 6.055], [4.195, 7.079, 9.958], [6.736, 7.254, 5.746], [0.218, 10.219, 10.319], [0.376, 8.959, 7.796], [8.032, 5.595, 8.046], [9.531, 3.603, 8.607], [0.558, 3.048, 8.629], [3.46, 4.846, 8.627], [6.916, 9.828, 6.344], [7.368, 3.142, 11.804], [5.874, 1.565, 10.429], [0.179, 8.973, 6.198], [4.008, 6.889, 5.361], [3.392, 2.081, 8.649], [5.607, 4.732, 5.731], [0.829, 3.939, 11.394], [7.649, 8.38, 6.536], [3.836, 6.4, 8.504], [9.908, 4.815, 6.226], [5.872, 1.86, 6.082], [9.48, 0.182, 11.224], [5.21, 6.528, 7.653], [1.212, 7.901, 10.076], [8.782, 2.699, 12.592], [7.77, 8.082, 8.147], [5.474, 6.872, 10.96], [9.279, 6.944, 10.064], [9.162, 8.438, 5.899], [3.307, 0.58, 8.026], [7.98, 6.792, 9.112], [9.676, 1.288, 12.403], [9.892, 3.842, 12.197], [0.934, 4.253, 6.12], [2.057, 3.725, 12.379], [4.21, 3.451, 8.913], [7.083, 0.774, 9.731], [6.61, 10.436, 12.97], [1.042, 9.29, 9.256], [6.997, 9.4, 11.768], [0.987, 2.714, 5.499], [4.773, 3.749, 10.448], [1.383, 4.032, 7.65], [1.86, 5.415, 5.487], [4.829, 0.07, 7.775], [0.992, 2.889, 10.159], [8.544, 1.097, 10.277], [2.594, 0.757, 6.572], [7.766, 3.491, 6.567], [8.357, 2.581, 14.133], [0.278, 0.039, 5.691], [2.464, 6.873, 5.957], [6.113, 8.048, 11.928], [0.528, 1.597, 7.88], [0.208, 6.889, 10.863], [1.073, 1.298, 6.35], [7.562, 10.363, 19.801], [4.804, 5.285, 17.897], [8.932, 5.374, 19.588], [2.47, 8.718, 23.219], [0.999, 8.721, 21.825], [1.831, 1.353, 18.54], [8.97, 8.729, 21.618], [2.471, 1.716, 23.218], [8.662, 8.766, 19.478], [10.198, 10.423, 19.894], [7.643, 6.998, 19.773], [1.324, 10.469, 23.639], [9.404, 1.181, 17.674], [2.47, 5.214, 23.216], [10.387, 3.467, 22.103], [2.124, 5.505, 17.672], [7.724, 5.219, 23.203], [3.768, 6.966, 23.588], [5.133, 6.968, 22.113], [3.5, 1.905, 19.474], [3.767, 10.467, 23.594], [7.038, 3.37, 16.36], [2.335, 6.975, 19.705], [4.705, 8.168, 17.75], [8.97, 1.718, 21.621], [8.399, 10.369, 15.1], [1.002, 5.216, 21.82], [5.131, 10.468, 22.115], [0.909, 7.104, 18.144], [7.421, 4.874, 18.428], [4.403, 10.46, 19.764], [0.624, 7.304, 15.849], [3.716, 8.722, 21.632], [4.508, 2.063, 17.74], [10.227, 6.99, 19.929], [9.85, 5.62, 17.768], [4.906, 3.543, 19.969], [6.246, 8.719, 21.819], [5.134, 3.467, 22.112], [9.498, 1.504, 15.668], [9.772, 3.456, 19.828], [6.248, 1.716, 21.826], [4.854, 4.727, 14.713], [10.389, 6.968, 22.101], [3.649, 8.548, 19.411], [9.021, 6.971, 23.571], [6.578, 10.466, 23.637], [7.723, 8.719, 23.204], [8.974, 5.22, 21.618], [3.442, 5.268, 19.469], [1.323, 3.468, 23.639], [9.019, 10.471, 23.581], [3.72, 1.715, 21.632], [2.371, 3.618, 19.654], [0.674, 10.425, 17.861], [0.645, 0.5, 15.932], [7.725, 1.717, 23.208], [10.385, 10.471, 22.106], [3.768, 3.464, 23.588], [6.289, 6.914, 18.2], [8.711, 1.501, 19.566], [6.248, 5.219, 21.818], [6.579, 3.472, 23.634], [1.326, 6.965, 23.634], [4.921, 6.94, 19.99], [9.018, 3.47, 23.574], [8.471, 4.768, 16.408], [3.72, 5.214, 21.632], [5.895, 3.48, 18.059], [1.002, 1.719, 21.823], [6.58, 6.97, 23.632], [9.971, 8.678, 17.877], [0.44, 6.264, 14.25], [0.865, 3.511, 17.994], [3.622, 6.12, 16.113], [7.031, 2.129, 18.865], [5.947, 2.453, 14.707], [3.759, 4.605, 13.077], [2.047, 8.918, 18.132], [5.891, 0.359, 15.52], [7.064, 6.337, 16.373], [10.0, 3.418, 16.148], [8.684, 8.161, 16.031], [4.931, 2.823, 12.755], [6.844, 8.401, 14.617], [6.644, 6.318, 14.072], [7.354, 8.63, 17.845], [2.375, 5.693, 14.191], [8.984, 5.761, 14.685], [5.983, 0.022, 17.893]]}, "structure_after_r2SCAN": {"cell_angstrom": [10.5, 10.5, 29.0], "elements": "O O Si O Si O Si O O O O Si O Si O O Si O O O O O O Si O O O O Si O O O Si Si Si O O Si O O Si O Si O O Si Si O O Si O Si Si O Si Si O O O O O O O O O O O Si O O Si Si O O Hf Hf O O O Hf Hf O O O O Hf Hf O Hf O Hf Hf O O O O O O O Hf Hf O O O O O O O O O Hf Hf O O O Hf Hf O O Hf O Hf O O O O Hf O Hf Hf O Hf Hf O O O O O Hf O Hf O O O Zr Ca Ca O Ca Zr O O O O Ca O O Ca O O O Ca", "tags": "000011001110110101010000001100001000010110110011101011110100011001001010111221221112122122212111212211112111122112121222212221112221122212121221111111111111111111", "positions_angstrom": [[2.664, 7.051, 7.577], [5.564, 3.476, 8.049], [6.219, 0.589, 7.079], [2.446, 10.055, 8.989], [5.787, 2.852, 11.378], [6.672, 9.775, 10.19], [6.163, 3.412, 6.548], [1.375, 8.033, 5.545], [8.624, 9.368, 11.778], [6.754, 6.438, 10.093], [0.127, 7.226, 12.424], [8.824, 4.387, 7.366], [5.048, 5.877, 12.146], [6.862, 10.055, 14.54], [7.292, 1.156, 8.191], [0.889, 5.407, 10.716], [5.41, 6.345, 6.055], [4.196, 7.093, 9.947], [6.736, 7.254, 5.746], [0.217, 10.192, 10.335], [0.376, 8.959, 7.796], [8.032, 5.595, 8.046], [9.531, 3.603, 8.607], [0.558, 3.048, 8.629], [3.46, 4.846, 8.627], [6.916, 9.828, 6.344], [7.375, 3.163, 11.738], [5.873, 1.568, 10.42], [0.179, 8.973, 6.198], [4.008, 6.889, 5.361], [3.392, 2.081, 8.649], [5.607, 4.732, 5.731], [0.843, 3.928, 11.399], [7.649, 8.38, 6.536], [3.836, 6.4, 8.504], [9.908, 4.815, 6.226], [5.872, 1.86, 6.082], [9.474, 0.166, 11.231], [5.21, 6.528, 7.653], [1.237, 7.884, 10.041], [8.765, 2.709, 12.552], [7.77, 8.082, 8.147], [5.47, 6.886, 10.954], [9.306, 6.923, 10.036], [9.162, 8.438, 5.899], [3.307, 0.58, 8.026], [7.988, 6.793, 9.112], [9.659, 1.285, 12.399], [9.886, 3.831, 12.149], [0.934, 4.253, 6.12], [2.05, 3.681, 12.401], [4.21, 3.451, 8.913], [7.082, 0.774, 9.73], [6.595, 10.491, 12.925], [1.044, 9.285, 9.255], [6.976, 9.415, 11.758], [0.987, 2.714, 5.499], [4.771, 3.751, 10.439], [1.383, 4.032, 7.65], [1.86, 5.415, 5.487], [4.829, 0.07, 7.775], [1.007, 2.892, 10.151], [8.551, 1.075, 10.267], [2.594, 0.757, 6.572], [7.766, 3.491, 6.567], [8.32, 2.626, 14.086], [0.278, 0.039, 5.691], [2.464, 6.873, 5.957], [6.069, 8.08, 11.914], [0.528, 1.597, 7.88], [0.23, 6.887, 10.843], [1.073, 1.298, 6.35], [7.55, 10.452, 19.748], [4.794, 5.375, 17.828], [8.92, 5.466, 19.532], [2.458, 8.807, 23.157], [0.988, 8.81, 21.763], [1.821, 1.439, 18.481], [8.959, 8.818, 21.556], [2.46, 1.805, 23.156], [8.647, 8.857, 19.422], [10.179, 10.516, 19.825], [7.633, 7.085, 19.713], [1.313, 10.558, 23.578], [9.377, 1.251, 17.607], [2.46, 5.303, 23.154], [10.376, 3.556, 22.041], [2.116, 5.591, 17.636], [7.713, 5.309, 23.141], [3.758, 7.056, 23.527], [5.122, 7.058, 22.051], [3.492, 1.986, 19.408], [3.756, 10.556, 23.532], [7.031, 3.453, 16.301], [2.327, 7.062, 19.664], [4.672, 8.235, 17.688], [8.959, 1.808, 21.559], [8.382, 10.436, 15.062], [0.991, 5.306, 21.758], [5.12, 10.557, 22.054], [0.907, 7.199, 18.111], [7.407, 4.949, 18.382], [4.393, 10.549, 19.698], [0.662, 7.396, 15.812], [3.705, 8.811, 21.571], [4.487, 2.16, 17.662], [10.216, 7.079, 19.874], [9.846, 5.706, 17.715], [4.902, 3.63, 19.9], [6.235, 8.809, 21.758], [5.124, 3.556, 22.051], [9.488, 1.576, 15.614], [9.755, 3.539, 19.757], [6.237, 1.806, 21.764], [4.811, 4.761, 14.7], [10.378, 7.058, 22.04], [3.635, 8.636, 19.353], [9.01, 7.061, 23.509], [6.567, 10.555, 23.576], [7.712, 8.809, 23.143], [8.963, 5.31, 21.556], [3.435, 5.355, 19.416], [1.312, 3.558, 23.578], [9.008, 10.56, 23.519], [3.709, 1.804, 21.57], [2.369, 3.702, 19.606], [0.661, 10.512, 17.798], [0.635, 0.584, 15.866], [7.714, 1.806, 23.147], [10.374, 10.56, 22.044], [3.757, 3.553, 23.527], [6.275, 6.998, 18.148], [8.698, 1.593, 19.508], [6.237, 5.309, 21.757], [6.568, 3.561, 23.572], [1.315, 7.055, 23.572], [4.914, 7.028, 19.925], [9.007, 3.559, 23.512], [8.474, 4.84, 16.371], [3.709, 5.304, 21.57], [5.881, 3.568, 18.004], [0.991, 1.809, 21.762], [6.569, 7.059, 23.57], [9.963, 8.761, 17.816], [0.446, 6.357, 14.222], [0.864, 3.596, 17.951], [3.588, 6.217, 16.067], [7.023, 2.207, 18.786], [5.879, 2.489, 14.73], [3.739, 4.625, 13.062], [2.03, 9.014, 18.1], [5.868, 0.385, 15.478], [7.07, 6.415, 16.321], [9.997, 3.492, 16.09], [8.675, 8.233, 15.986], [4.944, 2.852, 12.744], [6.857, 8.457, 14.535], [6.636, 6.359, 14.057], [7.334, 8.714, 17.787], [2.357, 5.745, 14.133], [9.0, 5.835, 14.65], [5.984, 0.11, 17.847]]}, "run_times": ["melt and quench of 2 cells with the learned potential PET-MAD, 64 runs (162 atoms): 1,955 to 5,903 s each on 4 vCPUs (AMD EPYC, Intel Xeon).", "r²SCAN relaxation, 127 runs (162 atoms): 81 to 926 s each on 16 vCPUs (AMD EPYC, Intel Xeon).", "HSE06 single point, 4 runs (162 atoms): 489 to 983 s each on 16 vCPUs (AMD EPYC, Intel Xeon)."]}